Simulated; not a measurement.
{"formula": "Mg2Au4Ga", "space_group": "C2/m", "property": "orbital make-up of the electronic states", "method": {"name": "r²SCAN, with Löwdin's projections of the states", "program": "our DFT code", "known_error": "In our tests on 61 crystals, our DFT code and VASP agreed within 0.05 eV on a centre and 1 point on a share nine times in ten, but another choice of orbitals often changes a share by 10 to 60% of itself, and typically moves a centre by 0.1 eV, or by 0.3 for an early metal's d and 0.7 for a metal's p."}, "notes": ["Our DFT code projects the states on free atoms' orbitals, made orthogonal by Löwdin's method, and our own script averages over energy, so counts and shares are approximate.", "A shell's centre is the mean energy of the middle 80% of its filled states, over all its element's atoms, and its marks are the means around their 10% and 90% points. Its count includes its share of the bonds, so a formally empty shell has one too.", "Energies are from the Fermi level, and states are counted down to −12 eV, or −17 for Ga 4s and Ga 4p. A shell may have gaps between its marks, so its centre is a mean and needn't be a level. Weight in a distant band can pull a mark far out, and the centre too.", "Densities of states are of both spins, and are converged to about 5%, except beside narrow peaks and in dips. Those at the Fermi level are averaged over about 0.1 eV, so beside a steep edge they take in its tail.", "These states are calculated without spin–orbit coupling, which would split Au 5d."], "caution": "Some of these results are doubtful; see the notes after them.", "structure": {"cell": {"a": 7.719, "b": 4.659, "c": 7.389, "beta": 100}, "sites": [["Mg", "4i", 0.2709, 0, 0.7164], ["Au", "4i", 0.0854, 0, 0.3547], ["Au", "4i", 0.3616, 0, 0.1222], ["Ga", "2a", 0, 0, 0]], "relaxed_in": "r²SCAN", "starting_structure": "a calculated one from the Alexandria database"}, "values": {"filled_shells": {"Au 5d": {"electrons_per_atom": 9.7, "centre_eV": -4.91, "lower_mark_eV": -6.2, "upper_mark_eV": -3.6}, "Ga 4s": {"electrons_per_atom": 1.5, "centre_eV": -6.86, "lower_mark_eV": -9.7, "upper_mark_eV": -1.3}, "Ga 4p": {"electrons_per_atom": 2.9, "centre_eV": -4.05, "lower_mark_eV": -7.2, "upper_mark_eV": -0.5}}, "states_at_the_fermi_level_per_eV_per_atom": 0.28, "mean_states_per_eV_per_atom_in_ranges_from_the_fermi_level": {"−1.5 to 0 eV": 0.29, "−0.3 to 0 eV": 0.29, "0 to 0.3 eV": 0.27, "0 to 1.5 eV": 0.26}, "shares_at_the_fermi_level_percent": {"Ga 4p": 25, "Au 5d": 14, "Ga 4s": 5, "the rest": 56}, "states_at_the_fermi_level_per_eV_per_atom_of_its_element": {"Au 5d": 0.068, "Ga 4s": 0.1, "Ga 4p": 0.5}}, "ground_state": {"method": "r²SCAN", "program": "our DFT code", "energy_above_hull_meV_per_atom": 111, "magnetic_order": "none"}, "notes_on_the_results": {"notes": ["Within 1.5 eV of the Fermi level the density of states, per eV and atom and averaged over about 0.1 eV, is highest (0.33) at −0.55 eV. Within 1.5 eV of the Fermi level it is lowest (0.24) at +1.10 eV.", "The rest of the states lies in shells that aren't named, such as most elements' outer s, or in no orbital, as between the atoms. At the Fermi level it is so large that the named shells are a poor description. Most metals' empty p shells aren't projected on, so their neighbours' counts and shares take in part of that weight."]}, "run_times": {"this_property": ["Our DFT code, r²SCAN single point with density of states (7 atoms, 405 k-points, 2,601-point k-mesh for the density of states): 36 s on 16 vCPUs (Intel Xeon)."]}}